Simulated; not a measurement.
{"formula": "BaCuB2O5", "space_group": "C2", "property": "relaxed structure and ground state", "method": {"name": "revPBE+D3", "program": "dft", "in_general": "The crystal is relaxed with density functional theory in a plane-wave PAW code, using revPBE+D3, with spin. That is revPBE, a GGA functional, with the D3(BJ) correction for dispersion forces. DFT starts from a learned potential's guess (PET-MAD or PET-OMat) where that lies near the starting structure, and from the starting structure too where the guess goes far. A few collinear magnetic orders are tried wherever a moment survives, and the relaxation keeps the starting symmetry unless such an order lowers it. All this is at 0 K, for perfectly ordered crystals, without zero-point energy, spin–orbit coupling or a Hubbard U."}, "structure": {"cell": {"a": 6.491, "b": 9.23, "c": 4.022, "beta": 96.79}, "sites": [["Ba", "2a", 0, 0, 0], ["Cu", "2b", 0, 0.5894, 0.5], ["B", "4c", 0.1785, 0.3041, 0.4004], ["O", "2b", 0, 0.2343, 0.5], ["O", "4c", 0.1896, 0.7243, 0.765], ["O", "4c", 0.2173, 0.448, 0.4649]], "relaxed_in": "revPBE+D3", "starting_structure": "a measured one from the Crystallography Open Database", "before_relaxation": {"space_group": "C2", "cell": {"a": 6.485, "b": 9.165, "c": 3.971, "beta": 96.14}, "sites": [["Ba", "2a", 0, 0, 0], ["Cu", "2b", 0, 0.5898, 0.5], ["B", "4c", 0.1792, 0.3087, 0.4], ["O", "2b", 0, 0.238, 0.5], ["O", "4c", 0.1868, 0.7279, 0.757], ["O", "4c", 0.2137, 0.4529, 0.465]]}}, "values": {"volume_Å3_per_atom": 13.29, "density_g_per_cm3": 4.2, "formation_energy_eV_per_atom": -2.105, "band_gap_eV": 0.87, "least_direct_gap_eV": 1.03, "magnetic_order": "antiferromagnetic", "net_spin_moment_μB_per_formula_unit": 0.0, "largest_atomic_spin_moment_μB": 0.6}, "measured": ["Measured at an unlisted temperature: a = 6.485 Å, b = 9.165 Å, c = 3.971 Å and β = 96.14° (Smith and Keszler, Journal of Solid State Chemistry, 1997; COD 1510883). The relaxed volume is 2.0% larger. In the measured cell, the relaxed fractional coordinates put every atom within 0.04 Å of its measured place."], "notes_on_the_results": {"notes": ["Relaxed BaCuB₂O₅: space group C2, 9 atoms in the primitive cell, 13.29 Å³ per atom, 4.20 g/cm³", "Neighbours: Ba has 10 O at 2.70 to 3.03 Å. Cu has 4 O (2 at 1.94 and 2 at 1.97 Å) [CuO₄, with angles of 93, 95, 102 and 143°]. B has 3 O (1 at 1.36, 1 at 1.37 and 1 at 1.42 Å). O1 has 2 B at 1.42 Å (126° apart) and 2 Ba at 2.95 Å. O2 has 1 B at 1.36 Å, 1 Cu at 1.97 Å (B–O–Cu 118°) and 2 Ba at 2.96 and 3.03 Å. O3 has 1 B at 1.37 Å, 1 Cu at 1.94 Å (B–O–Cu 123°) and 2 Ba at 2.70 and 2.81 Å. The shortest Ba–B distance is 3.32 Å and Ba–Cu 3.70 Å.", "Formation energy: −2.105 eV per atom, from bcc Ba (space group Im-3m), fcc Cu (space group Fm-3m), α-rhombohedral B (space group R-3m) and O₂ molecules.", "Magnetism: undecided, since the lowest states are too close to rank with confidence. One has a net moment of 1.0 μB per formula unit, and the results here are for another, which is antiferromagnetic, with no net moment. Spins are opposed in all of the Cu–Cu pairs at 4.02 Å and in none at 5.64 Å. The spins form alternating (001) layers, 4.0 Å apart. The moments within atomic spheres, whose radii are about 0.4 of each atom's shortest bond and so grow with it, are Cu ±0.60, O2 ±0.06, O3 ±0.07 μB.", "This is the lowest state found from eight collinear starts. On the structure relaxed from parallel spins, rougher runs with fewer k-points give the states these energies in meV per Cu, by the share of Cu–Cu pairs that are opposed: this order (all at 4.02 Å and none at 5.64 Å), −0.6; parallel, 0; all at 4.02 Å and half at 5.64 Å, +1.2; half at 4.02 Å and half at 5.64 Å, +1.5. With the full k-points, and relaxed only where that promised a gain, this state lies 0.6 meV per Cu below parallel spins. Relaxing this order promised next to no gain, so its structure is the one to which the parallel start relaxed. The gap depends on the order: in revPBE+D3 and on the same k-points, the other state, with a net moment of 1.0 μB per formula unit, has a gap that is 0.06 eV narrower. The list leaves out further states, from +1.5 up.", "Band gap (revPBE+D3): 0.87 eV, indirect. The least direct gap is 1.03 eV. That is in the zone of the magnetic cell, which is twice as large as the crystal's primitive cell and folds its bands."]}, "run_times": {"this_calculation": ["revPBE+D3 single point, 13 runs: from 6 s (9 atoms, 96 k-points, light settings) to 73 s (9 atoms, 320 k-points, spin-polarised) on 4 vCPUs (Intel Xeon), summing to 8.5 min.", "revPBE+D3 single point, 2 runs (spin-polarised): 11 s (36 atoms, 32 k-points, light settings) and 20 s (18 atoms, 160 k-points) on 16 vCPUs.", "revPBE+D3 relaxation (9 atoms, 175 k-points, spin-polarised, 9 steps): 28 s on 16 vCPUs (AMD EPYC).", "revPBE+D3 single point with band energies, 2 runs (18 atoms, 160 k-points, spin-polarised): 26 s (bands at 52 k-points) and 27 s (bands at 158 k-points) on 16 vCPUs.", "s-dftd3, D3 dispersion energies at several volumes (9 atoms): 2 s on 4 vCPUs (Intel Xeon).", "Together these used 64 vCPU-minutes."]}}